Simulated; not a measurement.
{"material": "amorphous Si₀.₈Ta₀.₂O₂.₁ on InAs", "family": "amorphous insulators on silicon, germanium and other cubic channels", "design": {"channel": "InAs", "host": "Si", "guest": "Ta", "share": 0.2, "nitrogen": 0}, "what": "one periodic stack of amorphous Si₀.₈Ta₀.₂O₂.₁ and InAs(001), with two interfaces", "formula": "In48Ta10As40O117Si40", "method": "A stack is periodic, with two abrupt interfaces on InAs(001), and has no native oxide, interlayer, hydrogen or fixed charge. Both of the channel's faces end in In. The insulator has just enough extra anions to take the electrons of the faces' cut bonds. The insulator was melted and quenched between the faces by the learned potential PET-MAD, with every mass set to 25 u, under restraints that keep the channel whole, its back bonds free of anions, the anions apart and the film unpolarised. Then r²SCAN relaxed it for up to about eight steps at one k-point, with the channel's inner planes held, and lined up the two sides by the potentials at their atoms. The insulator's edges are medians over 6 cells of the glass alone, which PET-MAD quenched and r²SCAN relaxed. They are from PBE0 with 1/ε∞ of exact exchange, in one snapshot of PET-MAD's zero-point and 300 K vibrations. The channel's edges are HSE06's at r²SCAN's lattice, with the valence edge raised as spin–orbit coupling raises r²SCAN's. The code is our DFT code, but for the channel's lattice and spin–orbit shift and the glass's ε∞, which are VASP's.", "check_against_measurements": {"summary": "This method failed its check, against internal photoemission from one group on 12 channels and photoemission from seven groups on silicon. Between channels, a change in the insulator's conduction edge over the channel's valence edge was 0.68 eV off (root mean square), where 0.5 was allowed and predicting no change gives 0.70. A change of insulator was 0.69 eV off for electrons, against 0.64, and 0.87 for holes, against 0.92. Without silica, both were about twice as far off as predicting no change. Against internal photoemission, the conduction edges of insulators other than silica lay 0.5 eV too low on silicon, on average, and 0.5 eV too high on germanium. Barriers for holes were 0.7 eV too high on average, and Al₂O₃'s and HfO₂'s on silicon 0.9 to 2.3 eV too high. Nine of the alloy channels weren't compared, SiGe among them. The channel's gap, which the barrier for electrons subtracts, is unchecked, as are the density, the permittivity and the bonds.", "properties": {}}, "caveats": ["The potential feels no long-range field, and it sets where the ions near the interface end up, and so the interface's dipole. Melting eight pairs again in r²SCAN moved their mean barriers by up to 0.7 eV, and the standard errors leave that out.", "A stack has a gap if r²SCAN gives it over 0.3 eV at its one k-point. The others are averaged in, and the mean is unsound if they are the majority.", "By our own rule, a cell is partly crystallised if its cations' strongest Bragg peak is over half a perfect crystal's. Glassy ones have 0.15 to 0.4 of it, and some lie between.", "The hybrid's gaps of these glasses can miss those of real films by about 2 eV either way. Silica's is 9.9 eV against a measured 8.9 (Afanas'ev and Stesmans, 2000)."], "this_stack": {"electron_barrier_ev": 4.87, "hole_barrier_ev": 3.132, "r2scan_gap_at_one_k_point_ev": 1.246}, "mean_of_all_stacks": {"electron_barrier_ev": 4.225, "hole_barrier_ev": 3.783, "percent_with_a_gap": 100.0}, "partly_crystallised": false, "strongest_bragg_peak_of_the_cations": 0.191, "mean_atom_of_the_channel_faces": {"bonds_to_insulator_anions": 2.438, "bonds_to_insulator_cations": 0.375, "bonds_along_the_face": 0.0, "share_with_under_four_bonds": 0.0}, "largest_force_left_ev_angstrom": 0.09, "quench_ps": 13.8, "structure_from_learned_potential": {"lattice_angstrom": [[12.219, 0.0, 0.0], [0.0, 12.219, 0.0], [0.0, 0.0, 33.797]], "sites_fractional": [["In", 0.0066, 0.9673, 0.4494], ["In", 0.2489, 0.2599, 0.4524], ["In", 0.0, 0.5063, 0.4607], ["In", 0.2593, 0.7695, 0.4383], ["In", 0.487, 0.0023, 0.4429], ["In", 0.7419, 0.2266, 0.4572], ["In", 0.5214, 0.509, 0.4432], ["In", 0.7584, 0.7522, 0.4355], ["As", 0.1259, 0.3883, 0.4086], ["As", 0.3789, 0.1474, 0.4043], ["As", 0.1257, 0.8769, 0.3949], ["As", 0.3829, 0.6288, 0.4032], ["As", 0.6419, 0.3673, 0.406], ["As", 0.8886, 0.1246, 0.4128], ["As", 0.6251, 0.8873, 0.4018], ["As", 0.884, 0.6113, 0.4018], ["In", 0.0057, 0.2563, 0.3635], ["In", 0.2595, 0.013, 0.3594], ["In", 0.996, 0.7434, 0.3578], ["In", 0.2499, 0.5014, 0.3608], ["In", 0.5104, 0.2602, 0.3592], ["In", 0.7614, 0.0137, 0.3613], ["In", 0.5038, 0.7545, 0.3586], ["In", 0.7512, 0.4973, 0.359], ["As", 0.125, 0.125, 0.3163], ["As", 0.375, 0.375, 0.3163], ["As", 0.125, 0.625, 0.3163], ["As", 0.375, 0.875, 0.3163], ["As", 0.625, 0.125, 0.3163], ["As", 0.875, 0.375, 0.3163], ["As", 0.625, 0.625, 0.3163], ["As", 0.875, 0.875, 0.3163], ["In", 0.0, 0.0, 0.2712], ["In", 0.25, 0.25, 0.2712], ["In", 0.0, 0.5, 0.2712], ["In", 0.25, 0.75, 0.2712], ["In", 0.5, 0.0, 0.2712], ["In", 0.75, 0.25, 0.2712], ["In", 0.5, 0.5, 0.2712], ["In", 0.75, 0.75, 0.2712], ["As", 0.125, 0.375, 0.226], ["As", 0.375, 0.125, 0.226], ["As", 0.125, 0.875, 0.226], ["As", 0.375, 0.625, 0.226], ["As", 0.625, 0.375, 0.226], ["As", 0.875, 0.125, 0.226], ["As", 0.625, 0.875, 0.226], ["As", 0.875, 0.625, 0.226], ["In", 0.0, 0.25, 0.1808], ["In", 0.25, 0.0, 0.1808], ["In", 0.0, 0.75, 0.1808], ["In", 0.25, 0.5, 0.1808], ["In", 0.5, 0.25, 0.1808], ["In", 0.75, 0.0, 0.1808], ["In", 0.5, 0.75, 0.1808], ["In", 0.75, 0.5, 0.1808], ["As", 0.125, 0.125, 0.1356], ["As", 0.375, 0.375, 0.1356], ["As", 0.125, 0.625, 0.1356], ["As", 0.375, 0.875, 0.1356], ["As", 0.625, 0.125, 0.1356], ["As", 0.875, 0.375, 0.1356], ["As", 0.625, 0.625, 0.1356], ["As", 0.875, 0.875, 0.1356], ["In", 0.9902, 0.0123, 0.0904], ["In", 0.2476, 0.2583, 0.0884], ["In", 0.0005, 0.5028, 0.0899], ["In", 0.2496, 0.7555, 0.088], ["In", 0.4943, 0.0019, 0.0929], ["In", 0.7539, 0.2479, 0.0915], ["In", 0.4952, 0.5025, 0.0889], ["In", 0.7509, 0.7502, 0.0933], ["As", 0.1259, 0.3905, 0.0411], ["As", 0.381, 0.1283, 0.0461], ["As", 0.1245, 0.8976, 0.0471], ["As", 0.3847, 0.6371, 0.0409], ["As", 0.6301, 0.3729, 0.0473], ["As", 0.8636, 0.1275, 0.0414], ["As", 0.6205, 0.8719, 0.0521], ["As", 0.8771, 0.6378, 0.0459], ["In", 0.9923, 0.2619, 0.0007], ["In", 0.2399, 0.0294, 0.0002], ["In", 0.9777, 0.7935, 0.0061], ["In", 0.2295, 0.5481, 0.9976], ["In", 0.5402, 0.2179, 0.0046], ["In", 0.7219, 0.9893, 0.9996], ["In", 0.5459, 0.7342, 0.9963], ["In", 0.7583, 0.499, 0.0056], ["O", 0.6848, 0.0769, 0.4802], ["O", 0.9785, 0.7858, 0.8053], ["O", 0.084, 0.2461, 0.5587], ["O", 0.2942, 0.4768, 0.949], ["Si", 0.2996, 0.7223, 0.7013], ["O", 0.2308, 0.3098, 0.5077], ["O", 0.3167, 0.5917, 0.6952], ["O", 0.2587, 0.9912, 0.6661], ["Si", 0.0257, 0.2644, 0.6013], ["O", 0.5555, 0.1474, 0.7435], ["O", 0.9074, 0.0447, 0.6753], ["O", 0.7049, 0.3258, 0.5032], ["O", 0.825, 0.5324, 0.5955], ["Si", 0.6201, 0.0603, 0.5215], ["O", 0.9851, 0.7822, 0.5366], ["Ta", 0.921, 0.7579, 0.7549], ["Si", 0.1061, 0.387, 0.6766], ["O", 0.6069, 0.3536, 0.7568], ["O", 0.9972, 0.7892, 0.9441], ["O", 0.2812, 0.7803, 0.6576], ["O", 0.7128, 0.8024, 0.8955], ["Si", 0.9663, 0.0254, 0.6328], ["O", 0.6464, 0.9502, 0.5478], ["O", 0.9904, 0.047, 0.9182], ["O", 0.3648, 0.1831, 0.6802], ["O", 0.0295, 0.647, 0.8585], ["O", 0.5501, 0.7772, 0.596], ["O", 0.628, 0.6278, 0.8653], ["O", 0.7627, 0.2453, 0.9349], ["Si", 0.794, 0.875, 0.6225], ["O", 0.9909, 0.2676, 0.9386], ["O", 0.6723, 0.6265, 0.5582], ["Ta", 0.3951, 0.922, 0.5344], ["O", 0.1936, 0.0432, 0.903], ["O", 0.8733, 0.3992, 0.9793], ["O", 0.919, 0.3376, 0.5904], ["O", 0.5135, 0.2371, 0.8121], ["O", 0.3388, 0.9056, 0.8751], ["O", 0.1293, 0.6114, 0.9209], ["O", 0.4941, 0.4794, 0.9154], ["O", 0.3221, 0.9538, 0.955], ["O", 0.1818, 0.646, 0.5651], ["O", 0.5779, 0.8652, 0.7484], ["O", 0.3253, 0.9181, 0.4686], ["Si", 0.6781, 0.0962, 0.7493], ["Si", 0.1203, 0.3461, 0.5299], ["O", 0.2759, 0.8311, 0.5454], ["O", 0.628, 0.6517, 0.4591], ["O", 0.345, 0.5029, 0.5466], ["O", 0.1924, 0.7722, 0.7219], ["O", 0.1906, 0.8197, 0.9167], ["O", 0.1245, 0.0697, 0.7936], ["O", 0.0922, 0.2515, 0.8712], ["Si", 0.6029, 0.9031, 0.7933], ["O", 0.4138, 0.4081, 0.476], ["Si", 0.4959, 0.8565, 0.7112], ["Ta", 0.14, 0.76, 0.5316], ["Si", 0.6897, 0.1422, 0.9223], ["O", 0.6103, 0.1781, 0.8853], ["O", 0.0509, 0.7352, 0.6627], ["O", 0.1727, 0.0931, 0.4591], ["Si", 0.119, 0.7317, 0.9407], ["Si", 0.5842, 0.906, 0.5888], ["O", 0.0674, 0.9417, 0.6351], ["O", 0.9043, 0.5582, 0.6761], ["O", 0.8904, 0.9026, 0.7364], ["O", 0.4005, 0.4051, 0.6709], ["O", 0.855, 0.2986, 0.8697], ["O", 0.7945, 0.6957, 0.7582], ["O", 0.7585, 0.2022, 0.7516], ["Si", 0.7379, 0.3338, 0.7581], ["O", 0.5334, 0.7204, 0.9284], ["O", 0.9306, 0.8525, 0.875], ["O", 0.4615, 0.96, 0.5823], ["O", 0.4621, 0.6088, 0.6397], ["O", 0.1218, 0.917, 0.4975], ["Si", 0.345, 0.3069, 0.6984], ["Si", 0.6396, 0.3041, 0.5441], ["O", 0.6677, 0.6377, 0.6365], ["Si", 0.4502, 0.9629, 0.8611], ["O", 0.8105, 0.8571, 0.6692], ["O", 0.9194, 0.6209, 0.4939], ["O", 0.9074, 0.8304, 0.4648], ["O", 0.645, 0.5991, 0.9745], ["O", 0.1108, 0.5211, 0.6741], ["O", 0.6273, 0.1099, 0.9652], ["O", 0.126, 0.1418, 0.9774], ["O", 0.7997, 0.3848, 0.6517], ["O", 0.4306, 0.0928, 0.8609], ["O", 0.1572, 0.4627, 0.8645], ["O", 0.8775, 0.9632, 0.6037], ["O", 0.2831, 0.0649, 0.7378], ["Ta", 0.3684, 0.3604, 0.9262], ["O", 0.8017, 0.7605, 0.5974], ["Si", 0.0761, 0.1955, 0.786], ["Si", 0.499, 0.2057, 0.8588], ["Si", 0.0238, 0.62, 0.6845], ["O", 0.706, 0.3511, 0.5817], ["O", 0.4525, 0.9771, 0.6978], ["Si", 0.3428, 0.0552, 0.6945], ["O", 0.2806, 0.5175, 0.6198], ["O", 0.4956, 0.0283, 0.5041], ["O", 0.8635, 0.914, 0.9761], ["O", 0.1663, 0.6955, 0.484], ["O", 0.4901, 0.9266, 0.8173], ["O", 0.99, 0.4092, 0.8264], ["Si", 0.5134, 0.2609, 0.7646], ["Ta", 0.8945, 0.938, 0.9205], ["O", 0.291, 0.0393, 0.5263], ["O", 0.952, 0.2147, 0.8024], ["O", 0.6661, 0.8092, 0.8183], ["O", 0.102, 0.3275, 0.6332], ["Si", 0.1056, 0.3563, 0.8418], ["O", 0.5148, 0.5618, 0.5098], ["Ta", 0.8616, 0.3656, 0.9219], ["O", 0.5194, 0.3642, 0.5439], ["O", 0.8257, 0.6829, 0.8462], ["Si", 0.8926, 0.3187, 0.8248], ["O", 0.5422, 0.9278, 0.8935], ["O", 0.0893, 0.178, 0.7378], ["Ta", 0.1182, 0.1721, 0.9199], ["O", 0.4278, 0.3041, 0.8769], ["O", 0.7566, 0.7589, 0.5058], ["Si", 0.2402, 0.5263, 0.5749], ["O", 0.4028, 0.7719, 0.7251], ["O", 0.1452, 0.4455, 0.5609], ["Ta", 0.1545, 0.8682, 0.6753], ["Si", 0.7473, 0.6381, 0.5985], ["Si", 0.9438, 0.7423, 0.8482], ["O", 0.1021, 0.9605, 0.7188], ["Si", 0.1516, 0.0579, 0.7454], ["Si", 0.0673, 0.5457, 0.8861], ["Si", 0.7061, 0.7308, 0.8538], ["O", 0.7885, 0.3625, 0.8008], ["O", 0.7956, 0.413, 0.7264], ["O", 0.4966, 0.8024, 0.515], ["O", 0.552, 0.794, 0.6733], ["O", 0.2153, 0.3417, 0.6987], ["O", 0.4508, 0.2954, 0.9633], ["O", 0.9663, 0.476, 0.9041], ["O", 0.7347, 0.4714, 0.9179], ["Si", 0.8309, 0.9599, 0.6997], ["O", 0.1544, 0.2968, 0.8022], ["O", 0.4025, 0.3029, 0.7425], ["Si", 0.2619, 0.9317, 0.9133], ["O", 0.7201, 0.0236, 0.7121], ["O", 0.1507, 0.7006, 0.9863], ["O", 0.2457, 0.2628, 0.9252], ["Si", 0.872, 0.4328, 0.6885], ["O", 0.6727, 0.9344, 0.6214], ["Si", 0.6008, 0.8357, 0.9198], ["Si", 0.8114, 0.4012, 0.6048], ["Si", 0.2223, 0.0013, 0.4877], ["O", 0.9855, 0.3644, 0.6958], ["Ta", 0.6066, 0.6899, 0.514], ["Si", 0.3654, 0.5285, 0.657], ["Ta", 0.6111, 0.5664, 0.9178], ["Si", 0.8937, 0.7463, 0.5034], ["O", 0.6751, 0.0154, 0.7882], ["O", 0.7659, 0.0316, 0.9131], ["O", 0.9942, 0.1436, 0.6155], ["O", 0.6288, 0.8722, 0.9642], ["O", 0.0241, 0.3827, 0.4994], ["O", 0.0113, 0.6496, 0.7312], ["Si", 0.4413, 0.4497, 0.5207], ["O", 0.6186, 0.1705, 0.548], ["Si", 0.5529, 0.7044, 0.6386]]}, "structure_after_r2scan": {"lattice_angstrom": [[12.219, 0.0, 0.0], [0.0, 12.219, 0.0], [0.0, 0.0, 33.797]], "sites_fractional": [["In", 0.999, 0.958, 0.4541], ["In", 0.2334, 0.24, 0.454], ["In", 0.9951, 0.5037, 0.4654], ["In", 0.2519, 0.76, 0.4437], ["In", 0.5066, 0.0085, 0.4478], ["In", 0.7331, 0.2248, 0.4602], ["In", 0.5184, 0.5049, 0.4462], ["In", 0.7506, 0.7411, 0.4412], ["As", 0.1205, 0.3831, 0.4111], ["As", 0.376, 0.1353, 0.408], ["As", 0.1201, 0.8699, 0.3989], ["As", 0.3781, 0.6245, 0.406], ["As", 0.6376, 0.3639, 0.4073], ["As", 0.8821, 0.1187, 0.4165], ["As", 0.6234, 0.8776, 0.4045], ["As", 0.8807, 0.6071, 0.4049], ["In", 0.0012, 0.2525, 0.365], ["In", 0.2537, 0.0047, 0.3615], ["In", 0.992, 0.7393, 0.3592], ["In", 0.2458, 0.4963, 0.3623], ["In", 0.5033, 0.2543, 0.3611], ["In", 0.7569, 0.0077, 0.3631], ["In", 0.4984, 0.7498, 0.3601], ["In", 0.749, 0.4949, 0.3601], ["As", 0.125, 0.125, 0.3163], ["As", 0.375, 0.375, 0.3163], ["As", 0.125, 0.625, 0.3163], ["As", 0.375, 0.875, 0.3163], ["As", 0.625, 0.125, 0.3163], ["As", 0.875, 0.375, 0.3163], ["As", 0.625, 0.625, 0.3163], ["As", 0.875, 0.875, 0.3163], ["In", 0.0, 0.0, 0.2712], ["In", 0.25, 0.25, 0.2712], ["In", 0.0, 0.5, 0.2712], ["In", 0.25, 0.75, 0.2712], ["In", 0.5, 0.0, 0.2712], ["In", 0.75, 0.25, 0.2712], ["In", 0.5, 0.5, 0.2712], ["In", 0.75, 0.75, 0.2712], ["As", 0.125, 0.375, 0.226], ["As", 0.375, 0.125, 0.226], ["As", 0.125, 0.875, 0.226], ["As", 0.375, 0.625, 0.226], ["As", 0.625, 0.375, 0.226], ["As", 0.875, 0.125, 0.226], ["As", 0.625, 0.875, 0.226], ["As", 0.875, 0.625, 0.226], ["In", 0.0, 0.25, 0.1808], ["In", 0.25, 0.0, 0.1808], ["In", 0.0, 0.75, 0.1808], ["In", 0.25, 0.5, 0.1808], ["In", 0.5, 0.25, 0.1808], ["In", 0.75, 0.0, 0.1808], ["In", 0.5, 0.75, 0.1808], ["In", 0.75, 0.5, 0.1808], ["As", 0.125, 0.125, 0.1356], ["As", 0.375, 0.375, 0.1356], ["As", 0.125, 0.625, 0.1356], ["As", 0.375, 0.875, 0.1356], ["As", 0.625, 0.125, 0.1356], ["As", 0.875, 0.375, 0.1356], ["As", 0.625, 0.625, 0.1356], ["As", 0.875, 0.875, 0.1356], ["In", 0.9908, 0.0101, 0.0899], ["In", 0.2493, 0.2552, 0.0881], ["In", 0.0017, 0.4999, 0.0894], ["In", 0.2497, 0.7533, 0.0876], ["In", 0.4958, 0.0001, 0.0927], ["In", 0.7547, 0.2464, 0.0904], ["In", 0.4952, 0.5014, 0.0883], ["In", 0.7526, 0.7477, 0.0926], ["As", 0.1244, 0.3823, 0.0412], ["As", 0.3775, 0.1207, 0.0456], ["As", 0.1206, 0.8897, 0.0467], ["As", 0.3786, 0.631, 0.0401], ["As", 0.6261, 0.3679, 0.0466], ["As", 0.8579, 0.1169, 0.0411], ["As", 0.6141, 0.8624, 0.0523], ["As", 0.8725, 0.6276, 0.0453], ["In", 0.9885, 0.2512, 0.0021], ["In", 0.2373, 0.0178, 0.9994], ["In", 0.9735, 0.7823, 0.0061], ["In", 0.2235, 0.5372, 0.9966], ["In", 0.5387, 0.2091, 0.0047], ["In", 0.7122, 0.9753, 0.998], ["In", 0.5378, 0.7254, 0.9958], ["In", 0.7553, 0.4888, 0.003], ["O", 0.6572, 0.0753, 0.4819], ["O", 0.981, 0.772, 0.8049], ["O", 0.072, 0.2264, 0.5582], ["O", 0.2911, 0.4631, 0.9491], ["Si", 0.2938, 0.6911, 0.702], ["O", 0.2206, 0.2979, 0.5088], ["O", 0.3169, 0.5617, 0.6957], ["O", 0.2497, 0.9607, 0.6696], ["Si", 0.0172, 0.2386, 0.6017], ["O", 0.544, 0.1266, 0.743], ["O", 0.9012, 0.0246, 0.6769], ["O", 0.6894, 0.3177, 0.5071], ["O", 0.8265, 0.5057, 0.6007], ["Si", 0.6024, 0.0536, 0.5258], ["O", 0.9742, 0.7688, 0.5424], ["Ta", 0.9181, 0.7438, 0.7553], ["Si", 0.0976, 0.3615, 0.6775], ["O", 0.5983, 0.3324, 0.7564], ["O", 0.9877, 0.7715, 0.9441], ["O", 0.2719, 0.75, 0.6587], ["O", 0.7091, 0.7877, 0.8967], ["Si", 0.9607, 0.0006, 0.6346], ["O", 0.64, 0.9452, 0.551], ["O", 0.9841, 0.0298, 0.922], ["O", 0.3548, 0.1542, 0.6823], ["O", 0.0264, 0.6365, 0.8604], ["O", 0.5521, 0.7493, 0.5928], ["O", 0.6297, 0.6101, 0.8665], ["O", 0.7512, 0.2344, 0.9371], ["Si", 0.7908, 0.8475, 0.6251], ["O", 0.9837, 0.2523, 0.9399], ["O", 0.6793, 0.5982, 0.5598], ["Ta", 0.3824, 0.9044, 0.5386], ["O", 0.1869, 0.0266, 0.9052], ["O", 0.873, 0.3849, 0.9807], ["O", 0.9046, 0.3043, 0.5928], ["O", 0.5062, 0.2188, 0.8117], ["O", 0.3303, 0.8885, 0.8751], ["O", 0.1196, 0.5904, 0.9228], ["O", 0.4917, 0.4618, 0.917], ["O", 0.3152, 0.932, 0.9555], ["O", 0.1653, 0.6274, 0.5688], ["O", 0.5725, 0.8341, 0.7477], ["O", 0.3118, 0.9024, 0.4761], ["Si", 0.6657, 0.0738, 0.7482], ["Si", 0.1084, 0.3298, 0.5309], ["O", 0.2651, 0.8112, 0.551], ["O", 0.6245, 0.6379, 0.467], ["O", 0.3267, 0.4874, 0.5478], ["O", 0.1864, 0.7375, 0.7235], ["O", 0.1815, 0.802, 0.9165], ["O", 0.1166, 0.0434, 0.7964], ["O", 0.083, 0.2353, 0.8724], ["Si", 0.5918, 0.8796, 0.7921], ["O", 0.416, 0.4054, 0.4794], ["Si", 0.4878, 0.8275, 0.7108], ["Ta", 0.1284, 0.7447, 0.5356], ["Si", 0.6819, 0.1301, 0.9225], ["O", 0.6031, 0.1627, 0.8852], ["O", 0.0388, 0.7088, 0.6658], ["O", 0.1598, 0.0774, 0.4656], ["Si", 0.1097, 0.7144, 0.9403], ["Si", 0.5797, 0.8845, 0.5893], ["O", 0.0589, 0.9143, 0.6386], ["O", 0.896, 0.5307, 0.6793], ["O", 0.8773, 0.8907, 0.7399], ["O", 0.3919, 0.3756, 0.6695], ["O", 0.8483, 0.2768, 0.8719], ["O", 0.7935, 0.6838, 0.7645], ["O", 0.7476, 0.1779, 0.7522], ["Si", 0.7282, 0.3087, 0.7595], ["O", 0.5265, 0.7047, 0.9276], ["O", 0.9287, 0.842, 0.8748], ["O", 0.4558, 0.935, 0.5868], ["O", 0.4555, 0.5803, 0.6374], ["O", 0.1093, 0.9011, 0.5033], ["Si", 0.336, 0.2803, 0.6982], ["Si", 0.6252, 0.2955, 0.5481], ["O", 0.662, 0.612, 0.6377], ["Si", 0.4408, 0.9437, 0.8589], ["O", 0.8073, 0.8345, 0.6722], ["O", 0.9027, 0.6126, 0.4974], ["O", 0.8964, 0.823, 0.4705], ["O", 0.6374, 0.5915, 0.9756], ["O", 0.1028, 0.4958, 0.6773], ["O", 0.6182, 0.097, 0.9653], ["O", 0.1214, 0.1315, 0.9787], ["O", 0.7918, 0.356, 0.6554], ["O", 0.4246, 0.074, 0.8602], ["O", 0.145, 0.4449, 0.8632], ["O", 0.8708, 0.9386, 0.6062], ["O", 0.2738, 0.0363, 0.7404], ["Ta", 0.3629, 0.345, 0.9262], ["O", 0.8041, 0.7316, 0.6018], ["Si", 0.0661, 0.1674, 0.7873], ["Si", 0.4919, 0.1876, 0.8582], ["Si", 0.0143, 0.5931, 0.6877], ["O", 0.6929, 0.3373, 0.5861], ["O", 0.4442, 0.95, 0.7003], ["Si", 0.3338, 0.0269, 0.6971], ["O", 0.2674, 0.4939, 0.6214], ["O", 0.4792, 0.0187, 0.5097], ["O", 0.8536, 0.8964, 0.9764], ["O", 0.1535, 0.6798, 0.4876], ["O", 0.4769, 0.9047, 0.815], ["O", 0.9769, 0.3851, 0.8258], ["Si", 0.504, 0.2407, 0.7641], ["Ta", 0.8864, 0.9226, 0.9207], ["O", 0.2764, 0.0222, 0.5335], ["O", 0.9424, 0.1871, 0.8046], ["O", 0.6549, 0.7926, 0.8202], ["O", 0.0912, 0.3043, 0.6338], ["Si", 0.0941, 0.3364, 0.8411], ["O", 0.5004, 0.5606, 0.5197], ["Ta", 0.8566, 0.3491, 0.9228], ["O", 0.5063, 0.3568, 0.5492], ["O", 0.8246, 0.6733, 0.8471], ["Si", 0.8818, 0.2921, 0.826], ["O", 0.5353, 0.9082, 0.8903], ["O", 0.0782, 0.1454, 0.7394], ["Ta", 0.1119, 0.157, 0.9207], ["O", 0.4213, 0.2851, 0.8774], ["O", 0.7472, 0.7542, 0.5136], ["Si", 0.2241, 0.5077, 0.5769], ["O", 0.3963, 0.7429, 0.7257], ["O", 0.1296, 0.4254, 0.5637], ["Ta", 0.1468, 0.8373, 0.6776], ["Si", 0.7476, 0.6106, 0.6011], ["Si", 0.9428, 0.7318, 0.8479], ["O", 0.095, 0.9239, 0.7234], ["Si", 0.1423, 0.0267, 0.7482], ["Si", 0.0595, 0.5295, 0.8859], ["Si", 0.7033, 0.7159, 0.8544], ["O", 0.7732, 0.3312, 0.8037], ["O", 0.7931, 0.3893, 0.7304], ["O", 0.4898, 0.7947, 0.5188], ["O", 0.5378, 0.768, 0.6709], ["O", 0.2065, 0.3139, 0.6992], ["O", 0.4405, 0.2799, 0.9644], ["O", 0.9571, 0.4605, 0.9032], ["O", 0.7325, 0.4597, 0.9236], ["Si", 0.8227, 0.9415, 0.7012], ["O", 0.1425, 0.2714, 0.8025], ["O", 0.3924, 0.2819, 0.7425], ["Si", 0.2544, 0.9133, 0.9134], ["O", 0.7079, 0.003, 0.7107], ["O", 0.142, 0.6883, 0.9865], ["O", 0.2382, 0.2486, 0.9261], ["Si", 0.8656, 0.4052, 0.6913], ["O", 0.6674, 0.9011, 0.6232], ["Si", 0.5925, 0.8201, 0.9184], ["Si", 0.8034, 0.3754, 0.6084], ["Si", 0.2109, 0.9854, 0.4941], ["O", 0.9792, 0.3368, 0.698], ["Ta", 0.6001, 0.6785, 0.5218], ["Si", 0.3594, 0.5006, 0.6561], ["Ta", 0.6061, 0.5525, 0.9187], ["Si", 0.8824, 0.7384, 0.5089], ["O", 0.662, 0.9928, 0.7869], ["O", 0.7589, 0.0198, 0.9144], ["O", 0.995, 0.1155, 0.6161], ["O", 0.6146, 0.8609, 0.963], ["O", 0.0128, 0.3702, 0.5007], ["O", 0.0004, 0.6245, 0.7342], ["Si", 0.4323, 0.4437, 0.5247], ["O", 0.6051, 0.1623, 0.5524], ["Si", 0.5464, 0.6766, 0.6368]]}, "definitions": "The barrier for holes is the channel's valence edge less the insulator's, and that for electrons is the insulator's conduction edge less the channel's. By our own rule, the glass's valence edge passes over one filled level for every 20 anions, which in oxides usually puts it 0.2 to 0.7 eV under the highest, and with nitrogen can put it further. Its conduction edge passes over up to as many empty levels that are spread over fewer than ten atoms.", "run_times": ["r²SCAN and HSE06 on the channel's crystal in our DFT code (8 atoms): 52 s on 16 vCPUs (AMD EPYC).", "melt, quench and vibrations of the glass with PET-MAD, 6 runs (124 atoms): 1,035 to 2,204 s each on 4 vCPUs (AMD EPYC, Intel Xeon).", "r²SCAN relaxation of the glass in our DFT code, 6 runs (124 atoms): 179 to 843 s each on 16 vCPUs (AMD EPYC).", "levels of the glass in our DFT code, once with HSE06 and twice with dielectric-dependent PBE0, 6 runs (124 atoms): 319 to 1,192 s each on 16 vCPUs (AMD EPYC, Intel Xeon).", "melt and quench of the insulator on the channel with PET-MAD, 10 runs (255 atoms): 1,071 to 1,576 s each on 16 vCPUs (AMD EPYC).", "r²SCAN relaxation of the stack in our DFT code, 10 runs (255 atoms): 406 to 662 s each on 16 vCPUs (AMD EPYC, Intel Xeon)."]}